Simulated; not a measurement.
{"formula": "LiCuMg2O4", "space_group": "C2/c", "property": "effective masses", "method": {"name": "r²SCAN without spin–orbit coupling or phonons, as the bare bands' conductivity masses, averaged over each edge's carriers at 300 K", "program": "The DFT code and BoltzTraP2 26.3.1"}, "notes": ["A carrier's mass is the harmonic mean over directions.", "The distance to the next band is the least at one k-point, among the states within 0.1 eV of the edge.", "Coordinates of k are in the reciprocal axes of the conventional cell.", "The remaining notes are on the crystal's structure and ground state.", "In our tests on oxides and fluorides of Cu or Ag that is beyond divalent, the gap in r²SCAN was typically 45 to 65% narrower than HSE06's, which may itself be too wide."], "caution": "Some of these results are doubtful; see the notes after them.", "values": {"electron_mass_mₑ": 0.85, "electron_masses_by_direction_mₑ": {"at 15° from a": 0.48, "along b": 0.82, "at 15° from the normal to the ab plane": 4.3}, "electron_density_of_states_mass_mₑ": 1.3, "effective_density_of_conduction_states_at_300_K_per_cm3": 3.5e+19, "conduction_bottom_at": "zone-boundary point k = (0, 1, 0)", "distance_to_the_next_conduction_band_eV": 0.59, "hole_mass_mₑ": 3.1, "hole_masses_by_direction_mₑ": {"at 9° from the normal to the bc plane": 1.5, "along b": 3.6, "at 9° from c": 27}, "hole_density_of_states_mass_mₑ": 7.1, "effective_density_of_valence_states_at_300_K_per_cm3": 4.7e+20, "valence_top_at": "zone-boundary point k = (0.5, 0.5, −0.5)", "distance_to_the_next_valence_band_eV": 0.16}, "structure": {"cell": {"a": 7.908, "b": 7.942, "c": 6.113, "beta": 129.43}, "sites": [["Li", "4a", 0, 0, 0], ["Cu", "4c", 0.25, 0.25, 0], ["Mg", "4b", 0, 0.5, 0], ["Mg", "4d", 0.25, 0.25, 0.5], ["O", "8f", 0.0487, 0.2501, 0.0667], ["O", "8f", 0.2321, 0.4831, 0.9593]], "relaxed_in": "r²SCAN", "starting_structure": "a calculated one from the Alexandria database"}, "ground_state": {"method": "r²SCAN", "program": "dft", "energy_above_hull_meV_per_atom": 65, "magnetic_order": "none"}, "notes_on_the_results": {"notes": ["The gap of these bands, 0.66 eV, is well under HSE06's with spin–orbit coupling, 1.99, but HSE06 can overstate the gaps of such compounds, so either may be the nearer."], "on_the_method": {"known_error": "We have no test on bands as narrow as its holes', whose masses depend strongly on the functional, and whose real carriers often hop as small polarons."}}, "run_times": {"this_property": ["r²SCAN single point with band energies, 5 runs (16 atoms, 144 k-points): from 11 s (bands at 116 k-points) to 18 s (bands at 260 k-points) on 16 vCPUs (Intel Xeon), summing to 75 s.", "BoltzTraP2, band interpolation and Boltzmann transport (16 atoms, 7 bands, 619 irreducible k-points): 13 s on 4 vCPUs (AMD EPYC).", "Together these used 21 vCPU-minutes."]}}